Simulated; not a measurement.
{"formula": "Ta3Mo5", "space_group": "R-3m", "property": "relaxed structure and formation energy", "method": {"name": "r²SCAN", "program": "dft", "known_error": "On alloys and other crystals with few anions or none in our tests, it missed measured formation enthalpies by 0.05 eV per atom and volumes by 1.5% on average. Its competing phases and elements may have used any of our builds. Put on one zero, their energies agreed within 0.13 meV per atom in nine of ten, but about one magnetic run in fifty ended in another state."}, "notes": ["A learned potential took the relaxation's first steps, and DFT finished it. No distortion of lower symmetry was looked for, except any that an order of spins or orbitals brings, so the crystal may be unstable against one.", "The values with spin–orbit coupling rest on a further run, with no atom moved. All the others leave it out.", "The hull is built from a list of measured and predicted phases of these elements, in the same method. Most of those were relaxed by a learned potential and then loosely by DFT, which in a few left the potential's cell as it was.", "In our tests the cohesive energies of 22 transition metals missed by 0.4 eV per atom on average, and a compound carries its elements' errors in proportion.", "The states at the Fermi level are averaged over about 0.1 eV.", "A label such as Ta1 counts that element's sites, in the structure's order.", "The formation energy is relative to bcc Ta and bcc Mo."], "values": {"formation_energy_eV_per_atom": -0.171, "energy_above_hull_meV_per_atom": 22, "cohesive_energy_eV_per_atom": 6.67, "band_gap_eV": 0.0, "states_at_fermi_level_per_eV_per_atom": 0.51, "unenhanced_sommerfeld_coefficient_mJ_per_K2_per_mol_of_atoms": 1.19, "density_g_per_cm3": 12.96, "volume_Å3_per_atom": 16.38, "magnetic_order": "none", "formation_energy_with_spin_orbit_eV_per_atom": -0.176, "band_gap_with_spin_orbit_eV": 0.0, "states_at_fermi_level_with_spin_orbit_per_eV_per_atom": 0.5, "dimensions_of_bonding": 3, "is_polar": false, "nearest_neighbours_Å": {"Mo–Mo": 2.74, "Ta–Mo": 2.74}, "neighbours": {"Ta1": "8 Mo (6 at 2.78 and 2 at 2.80 Å) and 6 Ta at 3.20 Å", "Ta2": "11 Mo (8 at 2.74 to 2.79 and 3 at 3.20 Å) and 3 Ta at 3.20 Å", "Mo1": "8 Mo (2 at 2.74 and 6 at 2.76 Å) and 6 Ta at 3.20 Å", "Mo2": "5 Ta (1 at 2.74, 3 at 2.78 and 1 at 2.80 Å) and 9 Mo (3 at 2.76, 3 at 3.17 and 3 at 3.20 Å)", "Mo3": "7 Mo (1 at 2.74, 3 at 3.20 and 3 at 3.24 Å) and 7 Ta (3 at 2.76, 3 at 2.78 and 1 at 2.79 Å)"}, "lowest_mixture_of_other_formulas": [{"formula": "Ta2Mo3", "space_group": "I4/mmm", "share_of_atoms": 0.625, "formation_energy_eV_per_atom": -0.199, "structure_is_from": "Alexandria"}, {"formula": "TaMo2", "space_group": "I4/mmm", "share_of_atoms": 0.375, "formation_energy_eV_per_atom": -0.182, "structure_is_from": "OQMD"}], "energy_above_that_mixture_meV_per_atom": 22}, "structure": {"cell": {"a": 4.527, "c": 22.146}, "sites": [["Ta", "3a", 0, 0, 0], ["Ta", "6c", 0, 0, 0.2502], ["Mo", "3b", 0, 0, 0.5], ["Mo", "6c", 0, 0, 0.1263], ["Mo", "6c", 0, 0, 0.3764]], "relaxed_in": "r²SCAN", "before_relaxation": {"source": "a calculated one from the Alexandria database", "space_group": "R-3m", "cell": {"a": 4.556, "c": 22.203}, "sites": [["Ta", "3a", 0, 0, 0], ["Ta", "6c", 0, 0, 0.2502], ["Mo", "3b", 0, 0, 0.5], ["Mo", "6c", 0, 0, 0.1263], ["Mo", "6c", 0, 0, 0.3764]]}}, "notes_on_the_results": {"notes": ["Another structure of this formula, one from Alexandria in space group Immm, lies 19 meV per atom below the crystal. That structure has a formation energy of −0.189 eV per atom and 16.4 Å³ per atom, and is listed with 8 atoms in its primitive cell. On its own mesh of k-points, that structure's gap is zero in r²SCAN.", "No lower state came from starting with parallel spins."]}, "run_times": {"relaxation_and_ground_state": ["The learned potential PET-MAD, first guess at the structure, which DFT may not use (8 atoms): 10 s on 4 vCPUs (AMD EPYC).", "r²SCAN single point, 5 runs (8 atoms): from 13 s (256 k-points, light settings) to 26 s (864 k-points) on 4 vCPUs (Intel Xeon), summing to 96 s.", "r²SCAN relaxation (8 atoms, 256 k-points, 6 steps): 14 s on 4 vCPUs (Intel Xeon).", "r²SCAN single point with band energies (8 atoms, 392 k-points, bands at 180 k-points): 4 s on 16 vCPUs (AMD EPYC).", "r²SCAN single point with density of states (8 atoms, 196 k-points, 1,568-point k-mesh for the density of states): 24 s on 4 vCPUs (Intel Xeon).", "r²SCAN+SOC single point with density of states (8 atoms, 196 k-points, 1,568-point k-mesh for the density of states): 25 s on 16 vCPUs (Intel Xeon).", "Together these used 17 vCPU-minutes."]}}